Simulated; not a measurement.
{"formula": "Ta2Al", "space_group": "P4_2/mnm", "property": "relaxed structure and ground state", "method": {"name": "SCAN", "program": "VASP 6.6.1", "in_general": "The crystal is relaxed with density functional theory in VASP, a plane-wave PAW code, using SCAN, a meta-GGA functional, with spin. DFT starts from a learned potential's guess (PET-MAD or PET-OMat) where that lies near the starting structure, and from the starting structure too where the guess goes far. A few collinear magnetic orders are tried wherever a moment survives, and the relaxation keeps the starting symmetry unless such an order lowers it. All this is at 0 K, for perfectly ordered crystals, without zero-point energy, spin–orbit coupling, a Hubbard U or long-range dispersion forces. VASP gives the energies, forces and stresses, and our own optimiser moves the atoms and the cell, with the stress corrected for the finite cutoff."}, "structure": {"cell": {"a": 9.837, "c": 5.152}, "sites": [["Ta", "4f", 0.3973, 0.3973, 0], ["Ta", "8i", 0.1288, 0.464, 0], ["Ta", "8j", 0.1814, 0.1814, 0.2517], ["Al", "2a", 0, 0, 0], ["Al", "8i", 0.0666, 0.7374, 0]], "relaxed_in": "SCAN", "starting_structure": "a calculated one from the Materials Project", "before_relaxation": {"space_group": "P4_2/mnm", "cell": {"a": 9.905, "c": 5.195}, "sites": [["Ta", "4f", 0.398, 0.398, 0], ["Ta", "8i", 0.1292, 0.4642, 0], ["Ta", "8j", 0.1814, 0.1814, 0.2518], ["Al", "2a", 0, 0, 0], ["Al", "8i", 0.0664, 0.7376, 0]]}}, "values": {"volume_Å3_per_atom": 16.62, "density_g_per_cm3": 12.95, "formation_energy_eV_per_atom": -0.274, "band_gap_eV": 0.0, "magnetic_order": "none"}, "notes_on_the_results": {"notes": ["Relaxed Ta₂Al: space group P4_2/mnm, 30 atoms in the primitive cell, 16.62 Å³ per atom, 12.95 g/cm³", "Neighbours: Ta1 has 9 Ta at 2.72 to 3.27 Å and 6 Al (2 at 2.95 and 4 at 3.04 Å). Ta2 has 10 Ta (2 at 2.63 to 2.72 and 8 at 3.11 to 3.18 Å) and 4 Al (2 at 2.76 and 2 at 2.80 Å). Ta3 has 9 Ta (2 at 2.56 to 2.59 and 7 at 3.11 to 3.27 Å) and 5 Al (3 at 2.84 and 2 at 2.88 Å). Al1 has 4 Al at 2.66 Å and 8 Ta (4 at 2.84 and 4 at 2.95 Å) [icosahedron]. Al2 has 2 Al at 2.66 and 2.73 Å and 10 Ta at 2.76 to 3.04 Å [icosahedron].", "Formation energy: −0.274 eV per atom, from bcc Ta (space group Im-3m) and fcc Al (space group Fm-3m).", "Magnetism: no moments survive from a start with parallel spins.", "Band gap (SCAN): none, so it is a metal. The density of states at the Fermi level, averaged over about 0.1 eV, is 0.55 per eV per atom."]}, "run_times": {"this_calculation": ["The learned potential PET-MAD, first guess at the structure, which DFT may not use (30 atoms): 12 s on 4 vCPUs (Intel Xeon).", "VASP, SCAN single point (30 atoms, 12 k-points, spin-polarised, light settings): 22 min on 4 vCPUs (Intel Xeon).", "VASP, SCAN single point, 2 runs (30 atoms): 11 min (54 k-points, spin-polarised, light settings) and 45 min (90 k-points) on 16 vCPUs (AMD EPYC).", "The learned potential PET-OMat, finite-difference Hessian to precondition DFT's relaxation, 2 runs (30 atoms): 15 to 17 s each on 4 vCPUs.", "VASP, SCAN relaxation, 2 runs (30 atoms): 30 min (54 k-points, 4 steps) and 1.7 h (90 k-points, 3 steps) on 16 vCPUs.", "VASP, SCAN single point, with its SCF unconverged, 2 runs (30 atoms, 54 k-points, light settings): 62 to 67 min each on 4 vCPUs (Intel Xeon).", "VASP, check of an input that wasn't run, unfinished: 1 s on 4 vCPUs (Intel Xeon).", "VASP, SCAN single point with band energies (30 atoms, 90 k-points, bands at 54 k-points): 71 min on 16 vCPUs (AMD EPYC).", "Together these used 79 vCPU-hours."]}}